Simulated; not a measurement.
{"formula": "Cu2ZnSnSe4", "space_group": "I-42m", "property": "point defect", "of": {"defect": "Sb on Sn's site"}, "method": {"name": "HSE06 supercell at one k-point, with the atoms held where r²SCAN left them after a search in PBEsol, and corrected for its size", "program": "VASP 6.6.1, with our DFT code for the band gap and the permittivities, our DFT code for the step to the valence-band top, and pydefect 0.10.1 for the correction", "known_error": "Twenty donors' levels were 0.13 eV from measured ones on average, but the eight deeper than 0.1 eV were 0.3 off and the worst 1.2; those tests had no host whose gap r²SCAN closes. Any check of this hybrid's levels against measurement, here or in the notes, used r²SCAN's step from the supercell's highest filled level to the valence-band top. None was repeated with the hybrid's own step, which is used here. That step is calculated in our DFT code, and is taken to be the same in VASP."}, "notes": ["Charges from +1 to −1 were calculated, in a supercell of 48 atoms whose images lie 10.7 Å apart. There, at one mean-value k-point, away from Γ, VASP relaxed eight defect structures with PBEsol, and then, with r²SCAN, the best at each charge that the defect held. A relaxation stops, often at its first step in the second functional, once it is predicted to gain under 4 meV more in the first or 8 meV in the second, and that gain is counted. One that runs out of steps may have up to 50 meV left. The size correction (after Kumagai and Oba) uses a static permittivity of 10.5 to 11.1 by axis, from our DFT code's perturbation theory with r²SCAN. That functional gives this crystal next to no gap, so the permittivity is a rough one, from a coarse k-mesh that avoids the points of high symmetry, and with the response to a field in HSE06.", "Only the nearest neighbours are listed, so longer bonds may be left out.", "The values leave out spin–orbit coupling.", "The remaining notes are on the crystal's structure and ground state.", "r²SCAN puts Cu's and Ag's filled d levels too high, so such a compound's gap is typically 0.6 to 1.1 eV too narrow, and can close."], "caution": "Some of these results are doubtful; see the notes after them.", "values": {"host_band_gap_eV": 0.61, "stable_charges": [1, 0], "transition_levels": [{"charges": "+1/0", "above_valence_band_eV": 0.4, "below_conduction_band_eV": 0.21}]}, "structure": {"cell": {"a": 5.69, "c": 11.417}, "sites": [["Cu", "4d", 0, 0.5, 0.25], ["Zn", "2a", 0, 0, 0], ["Sn", "2b", 0, 0, 0.5], ["Se", "8i", 0.2411, 0.2411, 0.1342]], "relaxed_in": "r²SCAN", "starting_structure": "a calculated one from the Materials Project"}, "ground_state": {"method": "r²SCAN", "program": "our DFT code", "energy_above_hull_meV_per_atom": 9, "magnetic_order": "none"}, "notes_on_the_results": {"notes": ["VASP then ran HSE06 on three of the defect's structures and on the perfect cell, with the atoms held. Those are the states that were stable in r²SCAN or might become so, and the hybrid hasn't tested any other charge. The valence-band top is the perfect cell's highest level, moved by HSE06's own step from its k-point to the true top, and the gap of 0.6 eV is HSE06's by our DFT code. The step from the perfect cell's highest filled level to the valence-band top is 0.39 eV, by two HSE06 runs in our DFT code on r²SCAN's structures: the perfect supercell at its one k-point, and the crystal's own cell on a k-mesh. Having only one k-point shifts that level, usually downwards through the exact exchange, and counting the step from it cancels that error.", "As the Fermi level rises through the gap, the defect's charge goes from +1 to 0. (+1/0) lies 0.40 eV above the valence-band top and 0.21 eV below the conduction-band bottom. No negative state was found to be stable in the gap (though the crossing (0/−1) lies only 0.26 eV inside the conduction band).", "Counting from the valence-band top, the study from r²SCAN's energies, in the same gap, has (+1/0) at 0.41 eV.", "At a charge of +1, it has 4 Se at 2.61 Å, where Sn had 4 Se at 2.59 Å. At a charge of 0, with one unpaired electron and 65% of the atoms' spin on four Se, it has 4 Se at 2.69 Å, where Sn had 4 Se at 2.59 Å.", "Not every starting structure settled in the search for a distortion that traps an electron at a charge of +1, so a lower state at a charge of 0 may have been missed.", "Another form of this crystal is 4 meV per atom lower, so this one may be unstable to a distortion that this supercell can't hold."]}, "run_times": {"this_property": ["Our DFT code, r²SCAN single point (8 atoms, 75 k-points): 9 s on 4 vCPUs (AMD EPYC).", "Our DFT code, HSE06 single point with band energies, 2 runs (8 atoms, 75 k-points): 49 s (bands at 2 k-points) and 58 s (bands at 3 k-points) on 16 vCPUs (AMD EPYC).", "Our DFT code, HSE06 single point (8 atoms, 75 k-points): 31 s on 16 vCPUs (AMD EPYC).", "Our DFT code, r²SCAN single point with band energies (8 atoms, 5×5×5 k-mesh, bands at 4 k-points): 9 s on 4 vCPUs (AMD EPYC).", "Our DFT code, r²SCAN DFPT permittivity and Born charges with their ground state, stopped by an error (8 atoms, 75 k-points): 20 s on 16 vCPUs (AMD EPYC).", "Our DFT code, HSE06 DFPT permittivity and Born charges with their ground state (8 atoms, 75 k-points): 19 min on 32 vCPUs (AMD EPYC).", "Our DFT code, r²SCAN DFPT Γ-point phonons with their ground state (8 atoms, 75 k-points): 11 min on 16 vCPUs (AMD EPYC).", "pydefect, finite-size charge corrections, 9 runs: 2 s each on 4 vCPUs, summing to 18 s.", "Our DFT code, HSE06 single point of the perfect supercell for the step to the valence-band top (48 atoms, 1 k-point): 78 s on 16 vCPUs (Intel Xeon).", "Our DFT code, HSE06 single point with band edges for the step to the valence-band top (8 atoms, 125 k-points): 83 s on 16 vCPUs (Intel Xeon).", "Its runs, timed or not, include those on the perfect crystal, and the semilocal search for the defect's structures."]}}